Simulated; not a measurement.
{"film": "amorphous SnO₂", "gas": "Ne", "method": "Plane-wave PAW DFT in VASP 6.6.1, at Γ, in fixed periodic cells with one neutral molecule or atom of the gas. The learned potential PET-MAD-S 1.6, with D3, proposed the sites and paths, and chose the optimiser's steps. Any structure here was then relaxed on r²SCAN+rVV10's own forces, with a cutoff of 400 eV and VASP's standard PAW datasets for most non-metals. Those settings also gave the vibrations, and leave multiple bonds such as N₂'s about 1% too long. Energies are single points at those structures, with more accurate datasets and a cutoff of 600 eV, in r²SCAN+rVV10, rev-vdW-DF2, PBE0-D3(BJ) and r²SCAN. The last lacks long-range dispersion, and any of them may prefer another site or path than the first's. Spin is assumed to be absent. Energies have no zero-point or thermal term, unless they say so.", "cells": "The film is modelled by 6 periodic cells, with no surface, which were chosen from 8 for a low energy and a wide gap. First the learned potential PET-MAD-S 1.6 quenched them from the melt at a median of about 60 K/ps, with springs to keep hot anions from pairing. r²SCAN, in an earlier build of our DFT code, then aged each by keeping whichever of over 100 local disturbances lowered it, and r²SCAN+rVV10 relaxed it to zero stress. This case tried 5 of them, with their atoms relaxed again in VASP.", "check_against_measurements": "This case has no verdict of its own. r²SCAN+rVV10's medians, with zero-point energy, were compared with measurements by marks that were set beforehand. For He, Ne, H₂, O₂, Ar and N₂ in plain, melt-quenched amorphous SiO₂ they're 0.07 eV from silica glass's heats of solution on average, and five bind too strongly. That passes the mark of 0.1 eV, but is 64% of their mean size, so it shows little more than that they're small. SiO₂ of ordinary density that was built by bond switching does the same.", "known_errors": "These are in r²SCAN+rVV10, with percentages of the values' mean size. A case's cells scatter by 0.12 eV (33%) on average, as a standard deviation, so a median of five is itself rough. In cells of 22 films, nearly all of light elements, eight k-points, relaxing at the final settings, or single points in a second code (our DFT code) each moved the value by at most 0.006 eV (under 2%) on average, as did eight copies of the cell with one molecule, in the learned potential. A harder search from another seed found a site more than 0.05 eV lower in 1 of 30 cells, by 0.38 eV (57% of that one).", "film_alone": {"atoms_in_a_cell": {"O": 70, "Sn": 35}, "density_g_per_cm3": 6.69, "median_gap_at_Γ_eV": {"r²SCAN+rVV10": 1.2, "rev-vdW-DF2": 0.68, "PBE0-D3(BJ)": 2.98, "r²SCAN": 1.22}}, "definitions": "A cell's energy of solution is that of moving one molecule or atom from the vacuum to the lowest site found in that cell, and is negative where it binds. The gas has to stay whole, with no new covalent bond, though it may bind to a metal's ion, and H₂O, NH₃, HF and H₂ to any cation. The potential relaxed it from dozens of starts in each cell, and r²SCAN+rVV10 from the lowest few of those. A real film also has rare sites that cells so small lack, which could hold the first of a gas more tightly. The gas's vibrations are harmonic, with the film held. One whose force constant is negative or under 0.05 eV/Å² is listed as soft, and is raised to that wherever it's used. The film's strain energy is that of its atoms as they stand, with the gas taken away, minus the relaxed film's. Two of the film's atoms count as bonded up to 0.33 Å beyond their covalent radii's sum, but not a metal to a metal, Si or Ge, nor two cations that only share an edge. A bond is listed as broken or made only if their distance also changes by more than 0.5 Å.", "cells_with_a_value": 5, "median_energy_of_solution_eV": {"r²SCAN+rVV10": 0.48, "rev-vdW-DF2": 0.71, "PBE0-D3(BJ)": 0.6, "r²SCAN": 0.65}, "methods_with_dispersion_agree": {"on_the_sign": true, "spread_eV": 0.23, "as_a_percent_of_r²SCAN+rVV10's": 48}, "r²SCAN+rVV10's_median_with_the_gas's_zero-point_energy_eV": 0.53, "by_cell": {"cell 1": {"energy_above_the_free_gas_eV": {"r²SCAN+rVV10": 0.54, "rev-vdW-DF2": 0.94, "PBE0-D3(BJ)": 0.6, "r²SCAN": 0.68}, "r²SCAN+rVV10": {"zero-point_energy_above_the_free_gas's_eV": 0.04, "gas's_wavenumbers_per_cm": [120, 170, 290], "nearest_contacts_Å": "Ne···O 2.38, Ne···Sn 2.53, Ne···O 2.56, Ne···O 2.57, Ne···O 2.62, Ne···O 2.67", "gas's_Bader_charge": -0.05, "from_its_centre_to_the_untouched_film's_nearest_atom_Å": 1.49, "film's_largest_move_Å": "O 0.93", "film's_strain_energy_eV": 0.18, "part_of_that_which_stays_once_the_film_is_relaxed_without_the_gas_eV": 0.04, "film's_bonds_changed": {"made": {"Sn–O": 1}}, "film's_atoms_within_4_Å_of_that_centre": "O -1.67 1.47 -0.84; Sn 1.80 -1.77 0.06; O 1.17 -1.30 -1.86; O -0.78 0.50 2.39; O 0.55 -1.94 1.67; O 0.83 2.40 0.84; O 2.77 -0.06 -0.10; Sn -2.67 -0.25 -0.74; O -2.31 -2.19 -0.26; Sn -0.44 3.18 -0.47; O 0.32 -3.26 -0.49; O 2.03 0.96 2.44; Sn 2.84 1.75 0.68; O -3.20 0.28 1.18; Sn 0.42 2.11 2.87; Sn -1.00 -3.33 1.03; Sn -0.27 -1.33 3.43; O -1.90 -2.19 2.49; O 1.05 3.25 -1.85; Sn 0.30 -3.05 -2.56"}}, "cell 2": {"energy_above_the_free_gas_eV": {"r²SCAN+rVV10": 0.66, "rev-vdW-DF2": 0.87, "PBE0-D3(BJ)": 0.86, "r²SCAN": 0.83}, "r²SCAN+rVV10": {"zero-point_energy_above_the_free_gas's_eV": 0.04, "gas's_wavenumbers_per_cm": [130, 190, 290], "nearest_contacts_Å": "Ne···O 2.38, Ne···O 2.43, Ne···O 2.61, Ne···O 2.62, Ne···O 2.77, Ne···O 2.80", "gas's_Bader_charge": -0.05, "from_its_centre_to_the_untouched_film's_nearest_atom_Å": 1.88, "film's_largest_move_Å": "O 0.56", "film's_strain_energy_eV": 0.3, "film's_bonds_changed": "none", "film's_atoms_within_4_Å_of_that_centre": "O 1.26 -1.03 -1.73; O -1.92 1.36 0.63; O 1.73 0.62 1.86; O 1.09 -2.02 1.28; O 0.28 1.94 -1.97; O -2.14 -1.76 0.38; O -1.10 -0.28 2.57; O 0.40 2.62 1.04; O -1.94 -0.11 -2.15; Sn -0.82 -2.17 1.87; Sn -2.96 0.07 -0.36; Sn -1.06 2.86 -0.32; Sn 0.19 1.41 2.78; Sn 2.06 0.68 -2.35; Sn 2.09 -2.39 -0.61; O 2.91 1.56 -0.75; O 0.21 -3.56 -0.64; Sn 2.65 -1.07 2.27; O 3.54 -1.21 0.45; Sn -1.25 1.55 -3.30; Sn 2.49 2.97 0.66"}}, "cell 3": {"energy_above_the_free_gas_eV": {"r²SCAN+rVV10": 0.15, "rev-vdW-DF2": 0.33, "PBE0-D3(BJ)": 0.33, "r²SCAN": 0.3}, "r²SCAN+rVV10": {"zero-point_energy_above_the_free_gas's_eV": 0.03, "gas's_wavenumbers_per_cm": [110, 150, 220], "nearest_contacts_Å": "Ne···O 2.49, Ne···O 2.58, Ne···O 2.59, Ne···O 2.66, Ne···O 2.72, Ne···O 2.80", "gas's_Bader_charge": -0.04, "from_its_centre_to_the_untouched_film's_nearest_atom_Å": 2.38, "film's_largest_move_Å": "O 0.12", "film's_strain_energy_eV": 0.05, "film's_bonds_changed": "none", "film's_atoms_within_4_Å_of_that_centre": "O -1.71 0.03 -1.81; O 1.44 -2.09 -0.46; O 1.95 -0.57 1.61; O 1.52 2.18 0.06; O -0.77 0.69 2.52; O -1.18 -1.84 1.75; Sn -1.22 2.05 -1.72; O -1.14 2.75 0.13; Sn -2.46 -0.43 1.96; O 0.70 2.11 -2.35; Sn 2.99 1.05 0.78; Sn -1.29 -1.97 -2.37; O 2.99 0.83 -1.38; Sn 1.04 0.14 3.29; O -1.34 -3.27 -0.76; O -3.62 -0.56 0.03; O 0.64 -2.27 -2.81; Sn 2.37 -2.57 1.19; O 2.21 1.75 2.57; Sn 0.53 3.82 0.63; O -3.19 1.47 1.85"}}, "cell 4": {"energy_above_the_free_gas_eV": {"r²SCAN+rVV10": 0.48, "rev-vdW-DF2": 0.71, "PBE0-D3(BJ)": 0.69, "r²SCAN": 0.65}, "r²SCAN+rVV10": {"zero-point_energy_above_the_free_gas's_eV": 0.04, "gas's_wavenumbers_per_cm": [180, 220, 240], "nearest_contacts_Å": "Ne···O 2.45, Ne···O 2.49, Ne···O 2.53, Ne···O 2.54, Ne···O 2.58, Ne···O 2.59", "gas's_Bader_charge": -0.05, "from_its_centre_to_the_untouched_film's_nearest_atom_Å": 2.35, "film's_largest_move_Å": "O 0.10", "film's_strain_energy_eV": 0.08, "film's_bonds_changed": "none", "film's_atoms_within_4_Å_of_that_centre": "O -1.90 -0.83 1.30; O 2.37 -0.14 0.76; O 0.91 -1.44 -1.87; O -0.28 1.47 2.06; O 0.40 2.42 -0.81; O -2.02 0.89 -1.35; Sn -0.88 -0.39 -2.53; O 0.16 -2.69 0.66; Sn 1.97 -1.99 0.04; O -2.12 -1.56 -1.53; Sn 1.70 0.90 2.44; Sn -3.36 -0.41 -0.24; Sn -1.60 2.84 -1.20; O 0.34 1.02 -3.32; Sn -2.21 0.57 2.75; Sn 1.76 2.28 -2.25; O 0.95 -0.66 3.48; Sn -1.19 -2.52 2.40; Sn 0.15 3.40 1.53; O 2.06 2.68 1.59; O -3.63 1.02 1.20"}}, "cell 5": {"energy_above_the_free_gas_eV": {"r²SCAN+rVV10": -0.14, "rev-vdW-DF2": -0.02, "PBE0-D3(BJ)": -0.02, "r²SCAN": 0.0}, "r²SCAN+rVV10": {"zero-point_energy_above_the_free_gas's_eV": 0.02, "gas's_wavenumbers_per_cm": [40, 80, 150], "nearest_contacts_Å": "Ne···O 2.73, Ne···O 2.78, Ne···O 2.79, Ne···O 2.92, Ne···O 3.15, Ne···O 3.19", "gas's_Bader_charge": -0.03, "from_its_centre_to_the_untouched_film's_nearest_atom_Å": 2.7, "film's_largest_move_Å": "O 0.04", "film's_strain_energy_eV": 0.01, "film's_bonds_changed": "none", "film's_atoms_within_4_Å_of_that_centre": "O 1.68 -1.18 -1.80; O -0.53 2.56 0.94; O -1.73 0.35 2.16; O -1.63 -1.32 -2.02; O 2.49 -1.43 1.31; O -0.13 -3.04 -0.94; O 1.44 1.58 2.48; O 2.83 1.79 0.32; Sn 1.39 3.03 0.99; O 1.70 1.99 -2.29; Sn -0.43 1.51 3.16; Sn 0.12 -2.19 -2.78; Sn -2.19 -2.78 -0.59; O -1.92 -2.71 1.39; Sn -1.54 -1.48 3.02; Sn 2.85 -2.30 -0.53; O 0.27 -2.66 2.76; O -0.80 1.85 -3.40; Sn 2.29 0.21 -3.23"}}}, "run_times": ["r²SCAN+rVV10 relaxation and vibrations of the free gas, in VASP (1 atoms): 50 s on 16 vCPUs (AMD EPYC).", "single points in r²SCAN+rVV10, then rev-vdW-DF2, then r²SCAN, then PBE0-D3(BJ), in VASP, 16 runs (1 to 106 atoms): 209 to 10,110 s each on 16 vCPUs (AMD EPYC, Intel Xeon).", "r²SCAN+rVV10 relaxation of the film alone, in VASP, 12 runs (105 atoms): 371 to 1,690 s each on 16 vCPUs (AMD EPYC, Intel Xeon).", "the search for sites and paths with the learned potential PET-MAD-S 1.6, 5 runs (106 atoms): 1,456 to 8,574 s each on 16 vCPUs (AMD EPYC, Intel Xeon).", "r²SCAN+rVV10 relaxation of the gas at a site, in VASP, 12 runs (106 atoms): 352 to 650 s each on 16 vCPUs (AMD EPYC, Intel Xeon).", "r²SCAN+rVV10 search for the saddle at a top, in VASP, 22 runs (106 atoms): 611 to 8,980 s each on 16 vCPUs (AMD EPYC, Intel Xeon).", "r²SCAN+rVV10 relaxations from both sides of the highest top, in VASP, 5 runs (106 atoms): 3,355 to 4,715 s each on 16 vCPUs (AMD EPYC, Intel Xeon).", "single points in r²SCAN+rVV10, in VASP, 10 runs (105 atoms): 559 to 1,385 s each on 16 vCPUs (AMD EPYC, Intel Xeon).", "r²SCAN+rVV10 vibrations of the gas in the held film, in VASP, 10 runs (106 atoms): 909 to 1,855 s each on 16 vCPUs (AMD EPYC, Intel Xeon)."]}